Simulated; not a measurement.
{"formula": "Rb3Y2NpSe6", "space_group": "C2/m", "property": "refractive index and optical absorption", "method": {"name": "r²SCAN+rVV10 by independent particles, moved to HSE06's gap, without excitons, local fields, phonons or spin–orbit coupling", "program": "dft", "known_error": "We have no test on magnets, and in our tests on 54 other crystals with direct gaps over 1.2 eV, it missed the refractive index measured below the gap by 3% on average."}, "notes": ["In a magnet one shift for all transitions is crude, and those within an ion's own shell, which colour many such crystals, are missing. With Np, spin–orbit coupling could lower the edge by anything from almost nothing to about 1.2 eV, and no value from this spectrum is corrected for that. If p, d or f levels of Np form a band edge, spin–orbit coupling mixes them, which can brighten a weak or forbidden transition, though not one that parity forbids, and can shrink the spread between polarisations. r²SCAN+rVV10 misplaces the f levels of Np, so the transitions from or to them are unreliable.", "Spin–orbit coupling, which is left out, splits a partly filled f shell, and may change the gap and this spectrum markedly.", "The onsets share the error of HSE06's gap. We have no test on such magnets, and in our tests on four magnetic dioxides of actinides HSE06 missed the measured gap by 0.3 eV on average.", "The remaining notes are on the crystal's structure and ground state.", "A partly filled 5f shell has several states in r²SCAN, and a calculation can end in one that is up to 0.1 eV per atom above the lowest, with another gap and another ranking of the magnetic orders.", "The ground state's moments on neptunium are the spins alone, without the orbital moments that spin–orbit coupling brings. The real moments on neptunium, and their order, may be quite different, or they may vanish.", "r²SCAN puts the filled 5f levels of neptunium too high and the empty ones too low, so the real gap may be much wider than r²SCAN's.", "With spin–orbit coupling a gap in r²SCAN+rVV10 is usually too narrow, so it needn't be nearer the real one than the gap without.", "r²SCAN+rVV10 can choose the wrong magnetic order, or give one to a crystal that really has none."], "caution": "The crystal's structure or ground state is in some doubt; see the notes after the results.", "values": {"refractive_index_at_long_wavelengths": 2.24, "electronic_permittivity": 5.03, "refractive_index_at_589_nm": 2.43, "refractive_index_at_589_nm_by_polarisation": {"nearly perpendicular to the ab plane": 2.25, "at 3° from a": 2.44, "along b": 2.58}, "birefringence_at_long_wavelengths": 0.164, "birefringence_at_589_nm": 0.329, "abbe_number": null, "onset_of_direct_absorption_at_1_per_μm_eV": 2.29, "onset_above_band_gap_eV": 0.15, "onset_of_direct_absorption_at_10_per_μm_eV": 4.06, "direct_absorption_at_589_nm_per_μm": 0, "efficiency_of_an_ideal_solar_cell_0.5_μm_thick_by_direct_absorption_percent": 15.5}, "structure": {"cell": {"a": 7.349, "b": 12.741, "c": 8.271, "beta": 107.29}, "sites": [["Rb", "2a", 0, 0, 0], ["Rb", "4g", 0, 0.3346, 0], ["Y", "4h", 0, 0.1671, 0.5], ["Np", "2d", 0, 0.5, 0.5], ["Se", "4i", 0.2266, 0, 0.6988], ["Se", "8j", 0.2361, 0.3298, 0.6992]], "relaxed_in": "r²SCAN+rVV10", "starting_structure": "a calculated one from the Alexandria database"}, "ground_state": {"method": "r²SCAN+rVV10", "program": "dft", "energy_above_hull_meV_per_atom": 2, "magnetic_order": "antiferromagnetic", "kind_of_order_is_decided_in_this_method": false}, "notes_on_the_results": {"notes": ["Every transition is moved up by 0.96 eV, which makes the least direct gap 2.19 eV, as in HSE06. The band gap in HSE06 is 2.14 eV, and without phonons nothing is absorbed between the two.", "The transition across r²SCAN+rVV10's least direct gap is forbidden or nearly so: its Kane energy 2|p|²/m is under 0.01 eV. The first transition at that point whose mean Kane energy is 1 eV or more lies 1.85 eV higher.", "Some polarisation reaches 1 per μm at 2.26 eV, and at 2.51 eV all of them do, a spread of 0.25 eV. The first polarisation lies along b and the last at 7° from c, 90° apart.", "Up to 9 eV, the mean ε₂, smoothed by 0.1 eV, has peaks of 1.5 at 2.7 eV, 6.2 at 4.8 eV and 7.2 at 7.2 eV.", "The mean index rises by 0.1898 from 656 to 486 nm, for an Abbe number of 7.5, which doesn't count, since the crystal absorbs at or near those wavelengths.", "Sunlight (AM1.5G) offers 11.7 mA/cm² above the band gap of 2.14 eV, of which a film 500 nm thick on a mirror, with no reflection at its front, absorbs 9.2. With only the radiative loss of a perfect absorber with that gap, a film's efficiency would be 15.5%.", "The remaining notes are on the crystal's structure and ground state.", "The ground state's band edges weren't searched for again with spin–orbit coupling, so its gap with that may be too wide."]}, "run_times": {"this_property": ["HSE06 single point with band energies, 2 runs (24 atoms, 12 k-points, bands at 3 k-points, spin-polarised): 16 to 74 min each on 32 vCPUs (Intel Xeon).", "PBEsol+U single point, 2 runs (24 atoms, 4 k-points, spin-polarised): 31 s to 1.9 min each on 4 vCPUs (Intel Xeon).", "PBEsol+U single point (24 atoms, 4 k-points, spin-polarised): 2.1 min on 16 vCPUs (Intel Xeon).", "PBEsol+U search for the lowest filling of the orbitals (24 atoms, 4 k-points, spin-polarised, light settings): 3.0 min on 4 vCPUs (Intel Xeon).", "r²SCAN+rVV10 single point with independent-particle optics, 2 runs (24 atoms, 72 k-points, spin-polarised): 5.2 min (1 k-point for the optics, 83 empty bands) and 63 min (173 empty bands, k·p interpolation between the k-points) on 16 vCPUs (Intel Xeon).", "Together these used 67 vCPU-hours."]}}